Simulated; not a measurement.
{"formula": "TiMoSn4", "space_group": "I4/mcm", "property": "relaxed structure and formation energy", "method": {"name": "r²SCAN", "program": "dft", "known_error": "On alloys and other crystals with few anions or none in our tests, it missed measured formation enthalpies by 0.05 eV per atom and volumes by 1.5% on average. Its competing phases and elements may have used any of our builds. Put on one zero, their energies agreed within 0.13 meV per atom in nine of ten, but about one magnetic run in fifty ended in another state."}, "notes": ["A learned potential took the relaxation's first steps, and DFT finished it. No distortion of lower symmetry was looked for, except any that an order of spins or orbitals brings, so the crystal may be unstable against one.", "The values with spin–orbit coupling rest on a further run, with no atom moved. All the others leave it out.", "The hull is built from a list of measured and predicted phases of these elements, in the same method. Most of those were relaxed by a learned potential and then loosely by DFT, which in a few left the potential's cell as it was.", "In our tests the cohesive energies of 22 transition metals missed by 0.4 eV per atom on average, and a compound carries its elements' errors in proportion.", "The states at the Fermi level are averaged over about 0.1 eV.", "The formation energy is relative to ω-Ti (lower in r²SCAN than its usual form), bcc Mo and grey Sn.", "Our list of phases has no other structure of this formula, so none was compared.", "r²SCAN puts grey tin, the reference for Sn, about 0.1 eV per atom too far below white tin, the metal (against the real difference in Mehl et al., arXiv:2010.07168). So a metal's formation energy can be about 0.1 eV too high for each Sn atom, as our fit to measured intermetallics also finds, with a wide scatter. That changes its energy above the hull only where elemental Sn is a competing phase."], "structure": {"cell": {"a": 6.825, "c": 11.161}, "sites": [["Ti", "4c", 0, 0, 0], ["Mo", "4a", 0, 0, 0.25], ["Sn", "16l", 0.1547, 0.6547, 0.1349]], "relaxed_in": "r²SCAN", "before_relaxation": {"source": "a calculated one from the Alexandria database", "space_group": "I4/mcm", "cell": {"a": 6.85, "c": 11.217}, "sites": [["Ti", "4c", 0, 0, 0], ["Mo", "4a", 0, 0, 0.25], ["Sn", "16l", 0.1563, 0.6563, 0.1348]]}}, "values": {"formation_energy_eV_per_atom": -0.1, "energy_above_hull_meV_per_atom": 27, "cohesive_energy_eV_per_atom": 3.99, "band_gap_eV": 0.0, "states_at_fermi_level_per_eV_per_atom": 0.32, "unenhanced_sommerfeld_coefficient_mJ_per_K2_per_mol_of_atoms": 0.75, "density_g_per_cm3": 7.9, "volume_Å3_per_atom": 21.66, "magnetic_order": "none", "formation_energy_with_spin_orbit_eV_per_atom": -0.098, "band_gap_with_spin_orbit_eV": 0.0, "states_at_fermi_level_with_spin_orbit_per_eV_per_atom": 0.33, "dimensions_of_bonding": 3, "is_polar": false, "nearest_neighbours_Å": {"Ti–Mo": 2.79, "Mo–Sn": 2.88}, "neighbours": {"Ti": "2 Mo at 2.79 Å and 8 Sn at 2.99 Å", "Mo": "2 Ti at 2.79 Å and 8 Sn at 2.88 Å", "Sn": "2 Mo at 2.88 Å, 5 Sn at 2.99 to 3.33 Å and 2 Ti at 2.99 Å"}, "lowest_mixture_of_other_formulas": [{"formula": "Sn", "share_of_atoms": 0.433}, {"formula": "Ti2Sn3", "space_group": "Cmce", "share_of_atoms": 0.389, "formation_energy_eV_per_atom": -0.303, "structure_is_from": "the Materials Project"}, {"formula": "TiMo15", "space_group": "Cmmm", "share_of_atoms": 0.178, "formation_energy_eV_per_atom": -0.049, "structure_is_by_analogy": true}], "energy_above_that_mixture_meV_per_atom": 27}, "notes_on_the_results": {"notes": ["No lower state came from starting with parallel or opposed spins. The first, coarse run had moments, which died in the relaxation."]}, "run_times": {"relaxation_and_ground_state": ["The learned potential PET-MAD, first guess at the structure, which DFT may not use (12 atoms): 9 s on 4 vCPUs (AMD EPYC).", "r²SCAN single point, 8 runs (12 atoms): from 9 s (128 k-points, light settings) to 23 s (400 k-points) on 4 vCPUs (AMD EPYC), summing to 2.2 min.", "r²SCAN single point, 4 runs (24 atoms, 64 k-points, spin-polarised, light settings): 18 to 26 s each on 16 vCPUs (AMD EPYC), summing to 84 s.", "r²SCAN relaxation, 2 runs (12 atoms, 144 k-points, spin-polarised, 5 steps): 21 to 23 s each on 16 vCPUs (AMD EPYC).", "r²SCAN single point with band energies (12 atoms, 200 k-points, bands at 90 k-points): 13 s on 16 vCPUs (AMD EPYC).", "r²SCAN single point with density of states (12 atoms, 75 k-points, 600-point k-mesh for the density of states): 20 s on 4 vCPUs (AMD EPYC).", "r²SCAN+SOC single point with density of states (12 atoms, 75 k-points, 600-point k-mesh for the density of states): 22 s on 16 vCPUs (AMD EPYC).", "Together these used 54 vCPU-minutes."]}}